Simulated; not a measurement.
{"formula": "Cu2BeSnS4", "space_group": "I-42m", "property": "point defect", "of": {"defect": "Cu vacancy"}, "method": {"name": "DD-RSH-CAM supercell at one k-point, with the atoms held where r²SCAN left them after a search in PBEsol, and corrected for its size", "program": "VASP 6.6.1, with our DFT code for the band gap and the permittivities, and pydefect 0.10.1 for the correction"}, "notes": ["Those differ slightly, which adds to the error of any difference between the runs, and can by itself fail a check.", "VASP then ran DD-RSH-CAM on two of the defect's structures and on the perfect cell, with the atoms held. Those are the states that were stable in r²SCAN or might become so, and the hybrid hasn't tested any other charge. The valence-band top is the perfect cell's highest level, moved by r²SCAN's step from its k-point to the true top, and the gap of 1.5 eV is DD-RSH-CAM's by our DFT code. These values leave out spin–orbit coupling, which hardly changes the ground state's gap. DD-RSH-CAM's share of exact exchange falls from 100% at short range to 11% at long range, which is the inverse of the crystal's electronic permittivity, and is half way between at 0.4 Å. In our tests DD-RSH-CAM gives Cu₂O its measured gap, but makes those of CuCl, CuBr and CuI 0.5 to 0.8 eV too wide.", "A shallow level's depth isn't the hybrid's own, since the model takes its mass and permittivity from the study in r²SCAN.", "The remaining notes are on the crystal's structure and ground state.", "r²SCAN puts Cu's and Ag's filled d levels too high, so such a compound's gap is typically 0.6 to 1.1 eV too narrow, and can close."], "caution": "Some of these results are doubtful; see the notes after them.", "structure": {"cell": {"a": 5.23, "c": 10.712}, "sites": [["Cu", "4d", 0, 0.5, 0.25], ["Be", "2a", 0, 0, 0], ["Sn", "2b", 0, 0, 0.5], ["S", "8i", 0.2243, 0.2243, 0.1255]], "relaxed_in": "r²SCAN", "starting_structure": "a calculated one, made by putting other elements into a structure from the Materials Project or the Crystallography Open Database and relaxing it with the learned potential PET-OMat"}, "values": {"host_band_gap_eV": 1.53, "stable_charges": [0, -1], "transition_levels": [{"charges": "0/-1", "above_valence_band_eV": 0.08, "below_conduction_band_eV": 1.45, "kind": "shallow acceptor"}]}, "ground_state": {"method": "r²SCAN", "program": "our DFT code", "energy_above_hull_meV_per_atom": 26, "magnetic_order": "none"}, "notes_on_the_results": {"notes": ["Charges from +1 to −1 were calculated, in a supercell of 48 atoms whose images lie 9.9 Å apart. There, at one mean-value k-point, away from Γ, VASP relaxed seven defect structures with PBEsol, and then, with r²SCAN, the best at each charge that the defect held. A relaxation stops, often at its first step in the second functional, once it is predicted to gain under 4 meV more in the first or 8 meV in the second, and that gain is counted. One that runs out of steps may have up to 50 meV left. The size correction (after Kumagai and Oba) uses a static permittivity of 9.6 to 10.8 by axis, from our DFT code's perturbation theory with r²SCAN. That functional gives this crystal a direct gap of only 0.34 eV, so the permittivity is a rough one, from a coarse k-mesh that avoids the points of high symmetry.", "As the Fermi level rises through the gap, the defect's charge goes from 0 to −1. (0/−1) is shallow: no deeper state of its hole was found, and a hydrogen-like model with a calculated band mass of 0.65 free-electron masses binds it by roughly 0.082 eV. No positive state was found to be stable in the gap.", "Counting from the valence-band top, the study from r²SCAN's energies, in HSE06's gap of 1.2 eV, has (0/−1) shallow, about 0.082 eV from the valence-band top by a hydrogen-like model.", "At a charge of −1, its 4 nearest S (at first 2.29 Å away) move about 0.05 Å inwards.", "In DD-RSH-CAM some of the charge is in a band at a charge of 0, so that state is left out.", "These further numbers aren't settled. A state at a charge of 0 isn't counted, since some of the charge is in a band. If it is counted, then by DD-RSH-CAM's own states, at 0 and −1, (0/−1) lies 0.15 eV above the valence-band top. The energy of so spread a hole depends on the cell. At its one k-point, the perfect crystal's highest filled level lies 0.30 eV below the valence-band top, and the hole gains up to 0.22 eV by exchange with itself."], "on_the_method": {"known_error": "This sort of defect wasn't checked systematically, but donors' levels deeper than 0.1 eV were 0.4 eV from measured ones on average, and anion vacancies' 0.2 eV."}}, "run_times": {"this_property": ["Our DFT code, r²SCAN DFPT permittivity and Born charges with their ground state (8 atoms, 245 k-points, further k-points of its own for the field's response): 51 s on 16 vCPUs (AMD EPYC).", "Our DFT code, RPA@r²SCAN dielectric matrix at one q-point with its ground state (8 atoms, 9 k-points, 1,315 empty bands, 150 eV screening cutoff): 34 s on 16 vCPUs (AMD EPYC).", "Our DFT code, DD-RSH-CAM single point (8 atoms, 5×5×5 k-mesh): 41 s on 16 vCPUs (AMD EPYC).", "Our DFT code, DD-RSH-CAM's screened stand-in single point with band energies (8 atoms, 5×5×5 k-mesh, bands at 1 k-point): 50 s on 16 vCPUs (Intel Xeon).", "Our DFT code, HSE06 single point with band energies (8 atoms, 5×5×5 k-mesh, bands at 1 k-point): 39 s on 16 vCPUs (AMD EPYC).", "Our DFT code, r²SCAN single point with band energies (8 atoms, 147 k-points, bands at 4 k-points): 9 s on 4 vCPUs (AMD EPYC).", "Our DFT code, r²SCAN DFPT permittivity and Born charges with their ground state (8 atoms, 75 k-points): 4.8 min on 4 vCPUs (AMD EPYC).", "Our DFT code, r²SCAN DFPT Γ-point phonons with their ground state (8 atoms, 75 k-points): 15 min on 4 vCPUs (AMD EPYC).", "pydefect, finite-size charge corrections, 7 runs: 2 s each on 4 vCPUs (AMD EPYC), summing to 14 s.", "Its runs, timed or not, include those on the perfect crystal, and the semilocal search for the defect's structures."]}}